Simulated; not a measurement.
{"what": "Modifying a surface, as before an etch: added HF, on a rearranged form of fluorinated β-Ga₂O₃(010), with terminal F and bridging F", "coverage": "4 HF molecules in the cell, which is 2.9 per nm², or 2 for each (1×1) cell of the unreconstructed face", "series": "The coverage changes, through 1, 2, 4, 6 and 8 in the cell.", "method": "Plane-wave PAW DFT in our DFT code, with a smooth cutoff centred on 570 eV, a Γ-centred 2×2 mesh, a dipole correction, and Gaussian smearing of 0.02 eV, extrapolated to zero. Slabs and gases were relaxed in r²SCAN+rVV10. RPBE, rev-vdW-DF2 and HSE06 are single points on the r²SCAN+rVV10 structures and lattice, and of those only rev-vdW-DF2 has dispersion. The cell keeps the untreated lattice, so a modified layer can be strained. Energies have no zero-point, thermal or spin–orbit terms, and none is a barrier. Each slab's energy had a search for lower electronic states, spin-polarised ones included (a lighter one in HSE06). Each gas is the lowest of a few shapes, in each functional's own lowest spin, which needn't be the measured ground state.", "starting_surface": "Ga₄₈F₃₂O₅₆, over 137.4 Å². The slab was cut from the bulk crystal, with 6 planes, of which the lowest 2 are held. Some of the top layer's O were each exchanged for two F, at places that were sought with the learned potential PET-MAD and ranked in r²SCAN+rVV10. Its back has the same ending, which is held too. All that, and any count in its name, describes the surface as it was first made. A further search with nothing added, on learned potentials and then in DFT, found a rearranged form, which is the start here. Its energy against the first, in eV a cell, is -1.60 in r²SCAN+rVV10, -0.19 in RPBE and -0.83 in rev-vdW-DF2. Back bonds broken: 15 Ga–O and 8 Ga–F. New ones: 12 Ga–F and 17 Ga–O. Some F has gone into the slab, down to 2.0 Å under the first form's top cation. Atoms other than H, N, O, S and halogens that lie over 1.2 Å from the first places that they best match: 12 Ga (up to 2.2 Å). A real surface needn't have this form.", "search": "Basin hopping with short anneals, on the learned potentials PET-MAD-XS and PET-MAD-S (1.6), which have no spin, tried 7,460 structures, with the added atoms on the surface, in its bonds and beneath it. From the lowest, 200 more were tried on another learned potential. The lowest from a search that began on the surface as it was first made was a start and a candidate too. The lowest structures at a neighbouring coverage (after a further search) were also tried here, first on a learned potential. The surface's own atoms could move, but none was added or lost. A structure didn't count if a molecule had come off (but for a hydride that hydrogen bonds hold), if two like added atoms had bonded, if one lay among the held atoms, or if it stood over 6 Å above the starting top. DFT calculated 21 of them and relaxed 11, with PET-MAD-S choosing the optimiser's steps. The lowest in this cell needn't be the real surface's form, nor one that it can reach.", "known_errors": "This surface's values haven't been checked against measurements. On elemental metals, r²SCAN+rVV10 overbound 14 measured adatoms by a mean 12% of their bonds (0.41 eV), and RPBE erred by 5%. Against nine measured enthalpies of reactions among main-group gases, the bare electronic energies were off by a mean 2% (0.16 eV) in r²SCAN+rVV10, 8% in RPBE, 5% in rev-vdW-DF2 and 2% in HSE06. Against four of tungsten's fluorides, which also lack spin–orbit coupling, r²SCAN+rVV10 overbound by a mean 7% (0.9 eV). Removal energies haven't been checked against measurements, and aren't etch rates. They can jump by several eV between coverages, with how well the hole heals. Of about 1,600 whose remaining atoms another calculation also reached, a fifth were over 10% lower with the rest in its lowest known form. RPBE's removal energies can be far below the others'. In one test each on Si, TiN and HfO₂, relaxing the slabs in RPBE at its own volume raised them by 1, 5 and 19% (up to 0.65 eV), which closed under a fifth of that difference. A second search, twice as hard and from another seed, ended over 0.05 eV a cell above or below the first in 3 of 78 plain overlayers, and in 33 of 76 rebuilt layers. Those 33 differed by a median 3% of the mean reaction energy (0.04 eV), and four by over 10%. On the same structures and one k-point, VASP differed from our DFT code by a mean 0.7% in both 173 reaction energies (0.01 eV) and 100 removal energies (0.03 eV). Lower structures can still have been missed. A rebuilt layer's shift of levels depends on the structure that its search ended in, which all the methods share. In 76 such layers a second search moved it by a mean 22% (0.24 eV) in r²SCAN+rVV10, and by up to 2 eV, with a change of sign. It moved 78 plain overlayers' shifts by a mean 4%, and seven of those by 0.05 to 0.5 eV.", "lowest_structure_in_r²SCAN+rVV10": "Back bonds broken in the cell: 28 (13 of them to the starting surface's bridging OH, NHₓ or F). Added atoms that lie beneath a neighbour, other than H on N, O or a halogen: 0. Atoms other than H, N, O, S and halogens that lie over 1.2 Å from the starting places that they best match: 7 Ga (up to 2.0 Å). Still whole: 1 of the 4 HF. New bonds among the surface's own atoms: 13 Ga–O and 9 Ga–F. These changes count from the rearranged start. Of the back bonds of the surface as it was first made it breaks fewer (6), so some may only undo that rearrangement. Formed, and still on the surface: 1 H₃O⁺.", "reaction_energies_eV (negative is downhill)": [{"reaction": "HF(g) → HF(surface, split or whole)", "mean_from_the_starting_surface": {"r²SCAN+rVV10": -0.96, "RPBE": -0.53, "rev-vdW-DF2": -0.85, "HSE06": -0.73}, "methods_on_its_sign": "they agree", "mean_from_2_to_4_in_the_cell": {"r²SCAN+rVV10": -1.21, "RPBE": -0.46, "rev-vdW-DF2": -1.01, "HSE06": -0.84}}], "taking_off_an_atom": {"about": "The energy to take one atom of the surface into the gas, alone or with ligands from within 5 Å. PET-MAD-S ranked up to 12 unlike atoms that have enough within that reach, mostly with only their own and the nearest others, and DFT relaxed what the easiest of those left behind. That had no further search, so each value is an upper bound on its reaction's energy in this cell. A lone atom was taken from a modified site. Bonds and moves are net changes, since a like atom can drop into the hole. Only these products were tried.", "from_this_surface": [{"leaves_as": "GaF₃(g)", "its_unpaired_electrons_in_r²SCAN+rVV10": 0, "energy_eV": {"r²SCAN+rVV10": 3.14, "RPBE": 1.35, "rev-vdW-DF2": 2.48, "HSE06": 2.31}, "methods_on_the_sign": "they agree", "bonds_cut": {"Ga–O": 2, "Ga–F": 2}, "net_bonds_gained_by_the_rest": {"Ga–O": 1}, "its_ligands": "It had 3 of its 3 ligands already.", "atoms_tried": 8, "largest_move_of_the_rest_Å": 3.92}, {"leaves_as": "H₂O(g)", "its_unpaired_electrons_in_r²SCAN+rVV10": 0, "energy_eV": {"r²SCAN+rVV10": 2.05, "RPBE": 1.26, "rev-vdW-DF2": 1.84, "HSE06": 1.8}, "methods_on_the_sign": "they agree", "bonds_cut": {"O–H": 1}, "net_bonds_gained_by_the_rest": {"F–H": 1, "Ga–F": -1}, "its_ligands": "It had 2 of its 2 ligands already.", "atoms_tried": 2, "largest_move_of_the_rest_Å": 1.53, "with_the_rest_in_its_lowest_known_form": {"about": "Another calculation reached a lower structure of the remaining atoms, by taking H₂O off the surface with added HF (4 in the cell), in another structure of that surface. Getting there from this one may take several hops, which weren't calculated.", "energy_eV": {"r²SCAN+rVV10": 1.77, "RPBE": 0.75, "rev-vdW-DF2": 1.44, "HSE06": 1.43}}}]}, "the_modified_layer": {"about": "All in r²SCAN+rVV10, as means over each group. For the surface's own atoms, two numbers are the values before and after the modification. Bonds are judged by distance. A back bond joins two of the starting surface's atoms, other than H and terminal groups, and counts as broken once it's 25% longer or another atom has gone into it. ICOHP (more negative for a stronger covalent bond, and not a bond energy) and the bond order ICOBI come from our DFT code's own, still provisional projection, and compare only between bonds of the same elements. Bader's charges are left out where their basins are in doubt. Löwdin's depend on the projection, and show only trends. The starting surface already has atoms like the added ones, so which count as added, here and in the structure, goes only by matching their places, and differs from the net change. That also counts any contact that has only slipped across our limit for a bond, with hardly a move.", "added_atoms": [{"atoms": "2 F, bonded to 1 Ga", "height_over_those_Å": 1.41, "Bader_charge_e": -0.74, "Löwdin_charge_e": -0.48, "F–Ga": {"length_Å": 1.797, "ICOHP_eV": -6.44, "ICOBI": 0.56}}, {"atoms": "1 F, bonded to 2 Ga", "height_over_those_Å": 0.63, "Bader_charge_e": -0.75, "Löwdin_charge_e": -0.42, "F–Ga": {"length_Å": 1.905, "range_Å": [1.88, 1.93], "ICOHP_eV": -4.59, "ICOBI": 0.38}}, {"atoms": "1 F, bonded to 1 Ga and 1 H", "height_over_those_Å": 0.71, "Bader_charge_e": -0.77, "Löwdin_charge_e": -0.39, "F–Ga": {"length_Å": 2.134, "ICOHP_eV": -2.94, "ICOBI": 0.25}, "F–H": {"length_Å": 0.986, "ICOHP_eV": -8.55, "ICOBI": 0.58}}, {"atoms": "3 H, bonded to 1 O", "height_over_those_Å": -0.37, "Bader_charge_e": 0.69, "Löwdin_charge_e": 0.44, "H–O": {"length_Å": 1.01, "ICOHP_eV": -8.62, "ICOBI": 0.66}}, {"atoms": "1 H, bonded to 1 F", "height_over_those_Å": -0.09, "Bader_charge_e": 0.77, "Löwdin_charge_e": 0.48, "H–F": {"length_Å": 0.986, "ICOHP_eV": -8.55, "ICOBI": 0.58}}], "net_change_in_the_count_of_F_atoms, by_their_bonds_to_atoms_other_than_H": {"F with 1": 4, "F with 2": 3, "F with 3": -3}, "lowest_and_highest_added_atom_over_the_starting_top_Å": [-1.42, 0.82], "mean_distance_to_the_nearest_like_added_atom_Å": {"F": 3.84, "H": 2.45}, "the_surface's_atoms": [{"atoms": "5 Ga, bonded to 1 F of the added atoms", "rise_Å": 0.04, "Bader_charge_e": [2.03, 2.12], "change_of_Löwdin_charge_e": 0.04, "back_bonds_an_atom": {"before": 4.6, "kept": 3.4, "broken": 1.2, "new": {"F": 1.0, "O": 0.2}}, "kept_back_bonds": {"to": "F, O", "length_Å": [1.916, 1.932], "ICOHP_eV": [-4.98, -4.8], "ICOBI": [0.484, 0.452]}}, {"atoms": "1 lifted O, bonded to 3 H of the added atoms", "rise_Å": 2.57, "Bader_charge_e": [-1.31, -1.23], "change_of_Löwdin_charge_e": 0.21, "back_bonds_an_atom": {"before": 3.0, "kept": 0.0, "broken": 3.0}}], "broken_back_bonds_in_the_cell": 28, "held_by_hydrogen_bonds_alone": {"H₃O⁺": 1}}, "levels_eV": {"about": "The edges are the highest filled and lowest empty levels on the mesh, from the vacuum over the top face. The whole slab's are often states of its untreated back, so the upper half's take only levels with a third or more of their weight above about the starting slab's middle, and can jump by 1 eV or more as a level crosses that share. They are a thin slab's, which may be surface states, and aren't the bulk's ionisation energy or electron affinity.", "edges": {"r²SCAN+rVV10": {"before": {"whole_slab": [-9.01, -5.66], "upper_half": [-9.01, -5.66]}, "after": {"whole_slab": [-8.71, -5.34], "upper_half": [-8.71, -5.34]}}, "HSE06": {"before": {"whole_slab": [-9.92, -5.34], "upper_half": [-9.92, -5.34]}, "after": {"whole_slab": [-9.63, -5.03], "upper_half": [-9.63, -5.03]}}}, "rise_of_the_vacuum_level_over_the_held_atoms'_potential": {"r²SCAN+rVV10": -0.26, "RPBE": -0.25, "rev-vdW-DF2": -0.25, "HSE06": -0.26}}, "other_structures": {"others_that_r²SCAN+rVV10_relaxed_to_within_0.01_to_0.2_eV_a_cell": 3, "some_with_other_sites_or_bonds (which needn't be the next lowest)": [{"r²SCAN+rVV10_energy_above_this_one_eV_a_cell": 1.23, "added_atoms": "4 H bonded to 1 F; 3 F bonded to 1 H; 1 F bonded to 1 Ga and 1 H. Broken bonds of the surface's own: 0."}]}, "structure": {"about": "Relaxed in r²SCAN+rVV10, in Cartesian Å, and without its 68 deepest atoms.", "cell": [[11.595, 0.0, 0.0], [-2.913, 11.854, 0.0], [0.0, 0.0, 30.0]], "added": ["H 2.65 5.56 13.08", "H 1.92 7.02 13.03", "H 3.51 6.97 13.02", "F 2.52 4.17 12.54", "F 0.92 7.92 12.32", "F 7.33 8.00 12.30", "H 8.31 7.99 12.20", "F 2.72 9.87 10.84"], "others": ["O 2.70 6.52 13.41", "F 9.51 3.96 12.50", "F 4.53 7.93 12.36", "F 4.30 11.69 12.26", "F 10.22 0.10 12.25", "F 1.43 11.80 12.22", "F -1.43 11.80 12.21", "F -1.83 7.93 12.07", "F 5.12 4.08 11.56", "Ga 5.80 11.85 11.05", "Ga -0.33 7.85 11.04", "Ga 2.90 11.74 11.03", "Ga 2.92 0.18 11.02", "Ga 0.02 0.05 11.01", "Ga 3.38 3.77 11.01", "Ga 5.66 8.15 10.98", "F -0.05 5.90 10.92", "Ga 8.91 3.70 10.89", "F 5.98 6.23 10.86", "F 0.08 1.93 10.84", "F 8.64 5.79 10.82", "F 5.77 1.74 10.81", "O 8.49 1.86 10.81", "F 3.02 5.91 10.80", "O 5.99 9.97 10.80", "F 0.02 9.90 10.79", "F 8.70 10.03 10.78", "O 2.82 2.00 10.77", "Ga 5.77 4.84 9.67", "O 1.49 0.07 9.64", "O 1.39 11.75 9.63", "O 4.29 11.80 9.63", "O 10.18 0.02 9.62", "O 7.37 3.89 9.57", "O 1.26 7.92 9.50", "Ga 7.18 1.96 9.46", "O 7.13 7.99 9.45", "Ga 8.66 6.97 9.45", "Ga 1.45 2.09 9.44", "O 1.59 3.98 9.44", "O -1.32 7.82 9.43", "O 4.49 7.96 9.43", "Ga 7.28 9.90 9.42", "Ga 2.91 7.06 9.42", "Ga 0.00 4.84 9.42", "Ga 1.45 9.80 9.39", "O 10.01 3.94 9.39", "O 4.19 3.99 9.31", "Ga 4.32 1.09 8.15", "Ga -1.47 10.80 8.14", "Ga 10.14 1.13 8.13", "Ga 4.34 10.72 8.12", "O 5.93 1.92 8.04", "O 0.16 1.98 8.03", "O 8.55 9.92 8.01", "O 5.84 5.83 8.01", "O 2.73 9.86 8.00", "O 0.09 9.78 7.99", "O 8.55 2.08 7.96", "Ga 5.72 7.73 7.94", "O 2.77 2.08 7.94", "O 5.92 9.79 7.94", "Ga -0.12 7.75 7.91", "Ga 8.75 4.09 7.90", "Ga 2.96 4.15 7.90", "O 8.65 5.99 7.89", "O 2.84 6.06 7.88", "O 0.01 5.85 7.88"]}, "run_times": ["r²SCAN+rVV10 relaxation of the starting surface in our DFT code, with other functionals' single points, 2 runs (136 atoms): 903 to 1,370 s each on 16 vCPUs (AMD EPYC, Intel Xeon).", "r²SCAN+rVV10 relaxations of a gas in our DFT code, with other functionals' single points, 3 runs (2 to 4 atoms): 88 to 1,851 s each on 8 vCPUs (AMD EPYC, Intel Xeon).", "relaxations with the treatment undone, on the learned potential PET-MAD-S (1.6): 51 s on 16 vCPUs (Intel Xeon 6975P-C).", "HSE06 single points in our DFT code, from r²SCAN+rVV10's states, 2 runs (136 to 144 atoms): 52 to 134 s each on one H100.", "basin hopping on the learned potentials PET-MAD-XS and PET-MAD-S (1.6), 3 runs (144 atoms): 2,034 to 3,035 s each on 16 vCPUs (AMD EPYC, Intel Xeon).", "random changes to structures, with no calculation: 11 s on 4 vCPUs (AMD EPYC).", "relaxations with a learned potential, and not DFT, 2 runs (144 atoms): 2 to 35 s each on one shared H100.", "r²SCAN+rVV10 relaxations of a coverage's candidates in our DFT code, with other functionals' single points (144 atoms): 5,220 s on 16 vCPUs (Intel Xeon 6975P-C).", "r²SCAN+rVV10 relaxations of the surfaces that products leave behind, in our DFT code, with other functionals' single points (141 atoms): 2,765 s on 16 vCPUs (Intel Xeon)."]}